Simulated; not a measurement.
{"formula": "Hf3GeO8", "space_group": "I-42m", "property": "band gap", "method": {"name": "HSE06, without phonons or spin–orbit coupling, but for the values that name the coupling", "program": "dft"}, "notes": ["HSE06's band edges were sought on its k-mesh, at points where the ground state's bands lie at or near their edges, and where its own levels pointed to a narrower gap. So a place that symmetry doesn't fix is usually taken from those bands, and is only rough.", "The change that spin–orbit coupling makes to the gap is from HSE06 made self-consistent with it.", "Coordinates of k are in the reciprocal axes of the conventional cell."], "structure": {"cell": {"a": 4.984, "c": 10.441}, "sites": [["Hf", "2a", 0, 0, 0], ["Hf", "4d", 0, 0.5, 0.25], ["Ge", "2b", 0, 0, 0.5], ["O", "8i", 0.1966, 0.1966, 0.1599], ["O", "8i", 0.2148, 0.2148, 0.4113]], "relaxed_in": "r²SCAN", "starting_structure": "a calculated one from the Materials Project"}, "values": {"band_gap_eV": 6.38, "gap_type": "indirect", "valence_top_at": "zone-boundary point k = (0, 0, 1)", "conduction_bottom_at": "zone-boundary point k = (0.5, 0.5, 0)", "least_direct_gap_eV": 6.57, "least_direct_gap_at": "near k = (0.53, 0, 0)", "band_gap_with_spin_orbit_eV": 6.37, "least_direct_gap_with_spin_orbit_eV": 6.49}, "ground_state": {"method": "r²SCAN", "program": "dft", "energy_above_hull_meV_per_atom": 12, "band_gap_eV": 5.22, "band_gap_with_spin_orbit_eV": 5.18, "magnetic_order": "none"}, "notes_on_the_results": {"on_the_method": {"known_error": "In our tests on 19 crystals other than halides to which it gave over 6 eV, HSE06 missed the measured gap, mostly an edge of absorption, by 0.65 eV on average, and was usually too narrow."}}, "run_times": {"this_property": ["HSE06 single point with band energies, 2 runs (12 atoms): 23 s (32 k-points, bands at 1 k-point) and 43 s (75 k-points, bands at 6 k-points) on 16 vCPUs.", "HSE06+SOC single point with band energies (12 atoms, 32 k-points, bands at 1 k-point): 2.6 min on 16 vCPUs (AMD EPYC).", "Together these used 59 vCPU-minutes."]}}